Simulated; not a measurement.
{"material": "amorphous Hf₄₀Sc₃₆Zr₂₄ oxide", "family": "amorphous high-κ oxides", "design": {"base": "Zr", "second": "Hf", "second_percent": 40, "third": "Sc", "third_percent": 36, "fourth": null, "fourth_percent": 0, "nitrogen": 0}, "nominal_atomic_percent": {"Hf": 14.18, "O": 64.54, "Sc": 12.77, "Zr": 8.51}, "method": "One cell of this glass, which learned potentials quenched from the melt and DFT then relaxed. One cell's values scatter about the glass's. Springs kept the hot anions from pairing. So fast a quench leaves more disorder than a real glass has, and the composition may really crystallise or unmix. VASP then calculated the cells in r²SCAN+rVV10 at one k-point, without spin. A cell counts as relaxed if no force is over 0.15 eV/Å. A learned potential proposes how the ions follow a strain or a field, and directions in which it slides are pinned. That can leave one cell's modulus a fifth too high. The moduli are Voigt's averages, an upper bound. Neighbours are counted within 1.32 times the cation's usual distance to its three nearest anions, and their means are over the cations. The mean bond length averages each kind of bond's median. The formation energy is from the elements' crystals and molecules, whose runs had their own cutoff and k-meshes, with no correction. The electrons' responses are plain r²SCAN's. The spectrum is of independent electrons on a finer mesh, with the empty bands raised by HSE06's shift. Tauc's line is fitted where α is 30,000 to 200,000 per cm, and no gap is given where it ends well below the cells' lowest transitions. The index is at 633 nm, from ε∞ in a finite field, with that spectrum's dispersion.", "check_against_measurements": {"summary": "Against measurements on dense films and bulk glasses of oxides and oxynitrides, this method's mean error, and its root-mean-square error in a change, were: density 1% low and 5% (45 cases); Young's modulus 18% low and 21% (29 cases); index 1% high and 3% (34 cases); dielectric constant κ 3% low and 37% (76 cases); Tauc gap 13% low and 23% (31 cases, and 1 with no value). Over amorphous materials of all sorts, they were 1% high and 2% for 50 bond lengths, and 1% high and 13% for 53 coordination numbers. No formation energy or thermal conductivity was compared.", "properties": {"density": {"bar": "met", "least_change_taken_as_resolved": "12%"}, "Young's modulus": {"bar": "missed, with an error in a change of 21% (23% among films), against a bar of 11% and 64% for predicting no change", "least_change_taken_as_resolved": "26%"}, "refractive index": {"bar": "missed, with an error in a change of 4.1% among films, against a bar of 3.5% and 19% for predicting no change", "least_change_taken_as_resolved": "7%"}, "dielectric constant κ": {"bar": "missed, with an error in a change of 37% (45% among films), against a bar of 15% and 90% for predicting no change", "least_change_taken_as_resolved": "57%"}, "Tauc gap": {"bar": "missed, with an error in a change of 23%, against a bar of 9% and 39% for predicting no change", "least_change_taken_as_resolved": "26%"}, "mean bond length": {"bar": "missed, with an error in a change of 2.7% among films, against a bar of 2% and 22% for predicting no change", "least_change_taken_as_resolved": "4%"}, "mean coordination number": {"bar": "missed, with an error in a change of 13% (15% among films), against a bar of 10% and 69% for predicting no change", "least_change_taken_as_resolved": "17%"}}}, "atoms_in_the_cell": {"Hf": 14, "O": 65, "Sc": 14, "Zr": 8}, "density_g_per_cm3": 6.642, "youngs_modulus_gpa": 161.314, "mean_coordination": 6.222, "mean_bond_length_angstrom": 2.118, "formation_energy_ev_per_atom": -3.74, "static_dielectric_constant": 21.211, "refractive_index": 2.131, "tauc_gap_ev": 5.28, "bulk_modulus_gpa": 130.35, "shear_modulus_gpa": 62.344, "electronic_dielectric_constant": 4.395, "hse06_gap_between_levels_at_gamma_ev": 5.144, "failures": [], "structure_from_the_learned_potential": {"cubic_cell_side_angstrom": 10.724, "positions_angstrom": {"Hf": [[6.534, 7.515, 5.237], [9.284, 1.496, 7.908], [9.878, 6.365, 5.973], [1.228, 8.533, 3.536], [3.42, 8.269, 6.64], [6.588, 5.259, 0.507], [0.705, 1.609, 2.506], [4.197, 4.534, 9.067], [6.488, 9.852, 7.577], [0.644, 3.682, 0.053], [8.895, 4.562, 8.768], [9.202, 9.882, 5.568], [9.755, 2.734, 5.006], [1.789, 0.362, 5.787]], "O": [[8.053, 3.691, 4.597], [5.086, 6.194, 9.959], [10.216, 2.957, 9.179], [8.066, 9.431, 0.999], [6.25, 5.546, 4.688], [1.704, 7.973, 7.718], [2.403, 2.175, 7.07], [10.411, 5.363, 10.185], [2.866, 1.449, 2.52], [3.089, 10.506, 7.7], [8.028, 3.023, 7.527], [2.622, 5.072, 7.923], [8.586, 10.135, 7.62], [10.644, 2.755, 6.803], [2.511, 5.256, 10.547], [2.575, 10.625, 10.487], [8.234, 5.54, 7.055], [5.205, 6.307, 1.76], [8.93, 1.107, 5.83], [7.475, 9.532, 4.684], [7.881, 6.234, 9.806], [0.656, 6.935, 4.565], [8.114, 1.045, 9.549], [1.456, 3.578, 1.994], [0.194, 7.938, 1.836], [4.161, 6.824, 5.556], [3.76, 0.782, 5.159], [4.236, 3.994, 2.844], [9.974, 8.268, 6.535], [8.445, 6.978, 4.628], [6.231, 0.756, 6.47], [2.46, 9.232, 5.145], [4.848, 8.82, 0.524], [2.239, 2.651, 10.087], [4.882, 8.276, 8.218], [1.156, 1.933, 4.554], [0.111, 10.593, 1.699], [5.761, 1.872, 3.824], [5.216, 9.213, 5.944], [2.551, 4.414, 4.82], [5.06, 3.852, 0.175], [9.486, 1.836, 3.235], [5.592, 5.129, 7.681], [7.472, 3.758, 10.04], [7.72, 6.764, 1.67], [10.601, 7.951, 9.894], [2.46, 9.25, 2.106], [10.339, 2.188, 0.868], [0.405, 0.165, 7.259], [2.638, 6.547, 2.734], [5.579, 0.07, 9.084], [5.595, 10.219, 2.603], [7.199, 4.194, 2.089], [2.493, 7.975, 10.223], [0.001, 10.622, 9.746], [4.932, 2.677, 8.685], [4.719, 1.411, 0.624], [9.995, 5.41, 2.292], [0.113, 5.47, 7.566], [0.194, 10.071, 4.478], [4.844, 3.174, 5.931], [7.19, 7.978, 7.116], [10.643, 4.603, 4.997], [7.421, 1.48, 1.199], [5.566, 7.879, 3.559]], "Sc": [[6.685, 4.11, 6.245], [6.416, 6.717, 8.448], [1.049, 5.28, 3.33], [4.45, 1.534, 7.165], [1.367, 6.451, 9.079], [3.516, 2.972, 1.145], [10.595, 9.1, 8.233], [9.591, 6.826, 0.746], [3.893, 10.613, 1.597], [3.976, 9.488, 9.512], [1.74, 1.004, 8.951], [3.533, 6.805, 0.73], [8.216, 5.451, 3.272], [7.424, 2.457, 2.917]], "Zr": [[1.063, 9.246, 0.424], [3.745, 2.729, 4.325], [5.667, 10.708, 4.551], [6.394, 8.49, 1.754], [4.391, 5.93, 3.666], [6.264, 1.973, 10.173], [9.019, 0.45, 0.561], [1.495, 4.038, 6.586]]}}, "structure_relaxed_by_dft": {"cubic_cell_side_angstrom": 10.699, "positions_angstrom": {"Hf": [[6.507, 7.501, 5.236], [9.27, 1.488, 7.879], [9.845, 6.347, 5.956], [1.304, 8.459, 3.51], [3.427, 8.258, 6.651], [6.56, 5.251, 0.506], [0.705, 1.598, 2.502], [4.168, 4.53, 9.053], [6.508, 9.841, 7.575], [0.641, 3.689, 0.059], [8.885, 4.565, 8.739], [9.204, 9.842, 5.511], [9.735, 2.713, 4.989], [1.788, 0.332, 5.762]], "O": [[8.023, 3.663, 4.577], [5.056, 6.192, 9.939], [10.212, 2.939, 9.162], [8.068, 9.375, 0.959], [6.24, 5.522, 4.662], [1.686, 7.948, 7.682], [2.401, 2.157, 7.066], [10.374, 5.361, 10.171], [2.846, 1.434, 2.518], [3.074, 10.443, 7.65], [8.014, 3.017, 7.502], [2.591, 5.07, 7.917], [8.59, 10.105, 7.586], [10.615, 2.749, 6.796], [2.486, 5.272, 10.553], [2.57, 10.628, 10.448], [8.185, 5.528, 7.04], [5.177, 6.286, 1.77], [8.926, 1.081, 5.806], [7.463, 9.496, 4.647], [7.867, 6.228, 9.793], [0.633, 6.91, 4.561], [8.083, 1.032, 9.504], [1.452, 3.569, 1.995], [0.199, 7.923, 1.832], [4.2, 6.805, 5.589], [3.751, 0.767, 5.153], [4.214, 3.99, 2.844], [9.947, 8.247, 6.506], [8.416, 6.949, 4.619], [6.245, 0.759, 6.447], [2.495, 9.183, 5.112], [4.846, 8.806, 0.513], [2.255, 2.679, 10.056], [4.879, 8.255, 8.214], [1.146, 1.928, 4.558], [0.112, 10.564, 1.691], [5.721, 1.866, 3.81], [5.227, 9.202, 5.955], [2.543, 4.412, 4.814], [5.039, 3.851, 0.169], [9.456, 1.816, 3.218], [5.567, 5.11, 7.67], [7.459, 3.759, 10.012], [7.69, 6.735, 1.684], [10.568, 7.935, 9.862], [2.487, 9.203, 2.049], [10.317, 2.179, 0.869], [0.41, 0.168, 7.24], [2.609, 6.589, 2.781], [5.529, 0.111, 9.03], [5.602, 10.2, 2.587], [7.166, 4.167, 2.075], [2.489, 7.971, 10.167], [10.698, 10.606, 9.716], [4.924, 2.691, 8.649], [4.711, 1.423, 0.624], [9.963, 5.393, 2.292], [0.075, 5.459, 7.568], [0.237, 10.03, 4.448], [4.83, 3.152, 5.929], [7.179, 7.959, 7.105], [10.612, 4.585, 4.995], [7.407, 1.465, 1.189], [5.521, 7.866, 3.564]], "Sc": [[6.66, 4.085, 6.232], [6.395, 6.696, 8.432], [1.038, 5.256, 3.332], [4.447, 1.505, 7.173], [1.344, 6.448, 9.072], [3.513, 2.979, 1.155], [10.548, 9.081, 8.204], [9.548, 6.828, 0.754], [3.896, 10.604, 1.586], [3.96, 9.475, 9.485], [1.723, 1.031, 8.927], [3.526, 6.834, 0.741], [8.172, 5.424, 3.27], [7.393, 2.439, 2.907]], "Zr": [[1.058, 9.233, 0.416], [3.732, 2.714, 4.321], [5.652, 10.675, 4.549], [6.385, 8.472, 1.756], [4.381, 5.917, 3.686], [6.254, 1.983, 10.136], [9.01, 0.451, 0.545], [1.485, 4.022, 6.577]]}}, "run_times": ["melt and quench on the learned potential PET-MAD-S 1.6 (with VASP's single points, to correct its pressure), 6 runs (96 to 101 atoms): 6,217 to 8,061 s each on 4 vCPUs (AMD EPYC, Intel Xeon).", "r²SCAN+rVV10 relaxation in VASP, 6 runs (96 to 101 atoms): 359 to 2,119 s each on 16 vCPUs (AMD EPYC, Intel Xeon).", "r²SCAN response to a field in VASP, 4 runs (96 to 101 atoms): 1,337 to 3,682 s each on 16 vCPUs (AMD EPYC, Intel Xeon).", "r²SCAN+rVV10 force constants in VASP, 4 runs (96 to 101 atoms): 805 to 1,584 s each on 16 vCPUs (AMD EPYC, Intel Xeon).", "r²SCAN+rVV10 elastic constants in VASP, 6 runs (96 to 101 atoms): 1,259 to 3,743 s each on 16 vCPUs (AMD EPYC, Intel Xeon).", "HSE06 levels in VASP, 4 runs (96 to 101 atoms): 298 to 375 s each on 16 vCPUs (AMD EPYC, Intel Xeon).", "r²SCAN optical spectrum in VASP, 4 runs (96 to 101 atoms): 698 to 1,335 s each on 16 vCPUs (AMD EPYC, Intel Xeon)."]}